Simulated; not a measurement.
{"material": "amorphous La₃₈Nb₃₄Hf₂₈ oxide", "nominal_atomic_percent": {"Hf": 9.4, "La": 12.75, "Nb": 11.41, "O": 66.44}, "how_its_cells_were_made": "The learned potential PET-MAD-S 1.6 cooled 6 melts of about 99 atoms (starting temperature 4300 to 4500 K) at 94 to 98 K/ps, with its pressure corrected to DFT's, to 45% of their starting temperature, and then to 300 K in a few ps. VASP, in r²SCAN+rVV10 without spin, then relaxed each glass's atoms and volume at 0 K. Springs kept the hot anions from pairing. So fast a quench leaves more disorder than a real glass has, and the composition may really crystallise or unmix.", "cell": "Number 6 of 6. One cell's values scatter about the glass's.", "atoms_in_the_cell": {"Hf": 10, "La": 13, "Nb": 11, "O": 67}, "structure": {"method": "A learned potential's quench, last relaxed in r²SCAN+rVV10 by our DFT code.", "cubic_cell_side_angstrom": 11.233, "positions_angstrom": {"Hf": [[11.17, 11.12, 1.94], [5.28, 4.66, 2.39], [3.1, 10.66, 1.09], [10.23, 7.94, 2.44], [4.17, 3.64, 7.39], [3.57, 9.4, 6.71], [5.05, 6.5, 5.05], [5.3, 1.49, 2.28], [7.52, 8.7, 6.8], [0.05, 0.96, 10.21]], "La": [[9.09, 5.57, 10.92], [6.46, 2.66, 10.1], [5.38, 6.42, 10.62], [2.71, 3.41, 0.38], [0.38, 3.73, 7.84], [2.18, 2.74, 4.46], [0.89, 8.53, 10.58], [8.66, 2.48, 1.82], [1.33, 6.73, 5.39], [6.7, 2.72, 5.43], [9.52, 5.0, 4.61], [8.15, 10.04, 0.3], [9.09, 0.23, 4.53]], "Nb": [[3.15, 7.18, 2.22], [6.86, 5.4, 7.56], [2.97, 6.63, 8.36], [2.74, 1.08, 8.62], [0.32, 5.06, 1.75], [7.13, 7.19, 2.49], [9.84, 11.2, 7.72], [10.11, 7.12, 8.02], [5.94, 9.97, 3.8], [1.16, 10.59, 4.67], [5.31, 10.09, 9.38]], "O": [[2.51, 0.45, 5.1], [8.67, 7.21, 3.61], [9.08, 0.1, 2.2], [7.04, 5.71, 1.21], [6.67, 1.27, 0.9], [4.05, 2.49, 9.17], [4.68, 10.68, 2.43], [4.99, 6.85, 1.71], [5.44, 4.84, 6.1], [3.64, 1.35, 0.99], [7.09, 5.22, 9.48], [0.12, 0.9, 3.82], [4.64, 9.84, 5.13], [8.57, 7.71, 1.14], [6.45, 0.65, 3.91], [2.41, 7.99, 3.65], [1.19, 3.56, 2.45], [3.54, 8.47, 8.64], [7.5, 9.65, 5.04], [1.83, 10.59, 2.73], [10.81, 9.51, 3.65], [10.94, 11.09, 6.16], [2.26, 2.21, 7.23], [1.54, 2.29, 9.84], [6.49, 3.12, 2.86], [8.8, 2.63, 4.35], [10.5, 1.72, 8.39], [3.97, 11.09, 7.8], [1.71, 9.25, 5.99], [8.14, 4.55, 6.53], [5.86, 9.35, 7.63], [1.29, 11.1, 8.83], [0.28, 4.52, 11.22], [4.95, 4.21, 0.38], [6.54, 5.64, 3.73], [4.81, 5.74, 8.36], [9.79, 10.86, 9.71], [8.45, 3.33, 10.94], [6.59, 0.12, 9.62], [3.62, 7.33, 6.3], [0.04, 6.97, 0.97], [6.62, 7.01, 6.26], [9.69, 4.71, 2.1], [2.54, 4.96, 7.31], [3.8, 10.74, 10.35], [0.05, 6.36, 3.42], [6.2, 3.36, 7.83], [5.7, 7.98, 3.83], [3.81, 5.66, 3.7], [10.51, 9.45, 1.0], [10.34, 6.9, 6.13], [9.36, 9.24, 7.49], [2.32, 5.71, 1.5], [2.88, 6.19, 10.12], [10.76, 1.53, 0.8], [10.11, 5.36, 8.61], [8.14, 7.04, 8.04], [6.09, 8.8, 10.48], [3.97, 3.1, 2.76], [8.33, 0.56, 6.92], [1.23, 10.92, 0.22], [2.9, 8.56, 0.89], [4.3, 2.66, 5.71], [10.14, 7.86, 9.77], [0.44, 4.24, 5.55], [6.93, 9.23, 2.23], [1.06, 7.14, 8.1]]}}, "density": {"method": "The volume that VASP's r²SCAN+rVV10 gave after the learned potential's quench.", "known_error": "It was 4% from the measured density (root mean square) in 45 oxide glasses and dense films.", "g_per_cm3": 6.66}, "thermal_conductivity": {"method": "Calculated by the harmonic theory of Allen and Feldman, in r²SCAN+rVV10 without spin, by our plane-wave PAW DFT code. That relaxed the cell's atoms again at its volume, to 0.003 eV/Å, and found its force constants by perturbation theory, at 500 eV and Γ. They were interpolated to 4×4×4 wavevectors, with the long-ranged forces of the Born charges. A mode's diffusivity sums its couplings to the others by the heat flux, and we gave that sum's delta function a Gaussian's standard deviation of 1 meV, which is four spacings of the lower half of the modes. The modes have Bose–Einstein statistics, and the structure is frozen at every temperature. Anharmonicity, the long free paths of sound waves, any electrons' heat and a film's interfaces are left out.", "known_error": "It usually reads low, and it failed its check on films. For about 55 bulk oxide glasses at room temperature, it gave a median 0.8 of the measured value, and 0.65 to 1.1 for eight in ten. About a quarter of those were measured as diffusivities, which we multiplied by our own heat capacities. For 19 oxide and nitride films the median was 0.8 too, but that range was 0.5 to 1.6, and it predicted the changes between one laboratory's films no better than assuming none. In–Zn and In–Ga–Zn oxides read 0.45 to 0.75, and no oxide of Hf or Zr could be checked. Other temperatures are nearly unchecked, and the cold values can be much lower still, as Si₃N₄'s was at 100 K.", "cautions": ["Some of these results are doubtful; see the notes after them."], "at_300_k_w_per_m_k": 0.752, "along_x_y_and_z_at_300_k_w_per_m_k": [0.756, 0.729, 0.77], "by_temperature_w_per_m_k": {"100 K": 0.391, "150 K": 0.526, "200 K": 0.627, "250 K": 0.7, "300 K": 0.752, "400 K": 0.816, "500 K": 0.851, "600 K": 0.873}, "notes_on_the_results": {"cautions": ["In this cell, some interpolated modes away from Γ are imaginary, and are left out."]}}, "dielectric_response": {"method": "Perturbation theory in r²SCAN+rVV10 by our DFT code, on a shifted 2×2×2 mesh, with the ions' part from the harmonic modes at Γ. One soft mode can dominate that part in a cell.", "known_error": "These weren't themselves checked against measurements. In 356 oxide cells both constants were a median 2% above those of a method in VASP, whose static constant erred by about 25% against measured oxides. That one was 1.6 to 1.8 times too high for five of nine films with much La or Zr, and only 0.4 to 0.6 of the four highest measured constants, those of Nb₂O₅, SrTa₂O₆, LaLuO₃ and a bismuth borate.", "electronic_dielectric_constant": 4.42, "static_dielectric_constant": 23.5, "mean_born_charges_e": {"Hf": 4.79, "La": 4.34, "Nb": 5.74, "O": -2.5}}, "run_times": ["r²SCAN+rVV10 relaxation, perturbation theory with a field and Allen–Feldman sums in our DFT code (101 atoms): 776 s on 16 vCPUs (AMD EPYC)."]}